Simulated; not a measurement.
{"material": "amorphous Al₀.₇Y₀.₃O₁.₅ on 3C-SiC", "family": "amorphous insulators on silicon, germanium and other cubic channels", "design": {"channel": "3C-SiC", "host": "Al", "guest": "Y", "share": 0.3, "nitrogen": 0}, "what": "band alignment of amorphous Al₀.₇Y₀.₃O₁.₅ and 3C-SiC(001), as the mean of 10 stacks", "method": "A stack is periodic, with two abrupt interfaces on 3C-SiC(001), and has no native oxide, interlayer or hydrogen. No fixed charge is added. Both of the channel's faces end in Si. The insulator has just enough extra anions to take the electrons of the faces' cut bonds. The insulator was melted and quenched between the faces by the learned potential PET-MAD, with every mass set to 25 u, under restraints that keep the channel whole, its back bonds free of anions, the anions apart and the film unpolarised. Then r²SCAN relaxed it for up to about eight steps at one k-point, with the channel's inner planes held, and lined up the two sides by the potentials at their atoms. The insulator's edges are medians over 6 cells of the glass alone, which PET-MAD quenched and r²SCAN relaxed. They are from PBE0 with 1/ε∞ of exact exchange, in one snapshot of PET-MAD's zero-point and 300 K vibrations. The channel's edges are HSE06's at r²SCAN's lattice, with the valence edge raised as spin–orbit coupling raises r²SCAN's. The code is our DFT code, but for the channel's lattice and spin–orbit shift and the glass's ε∞, which are VASP's. VASP is version 6.6.1, in our patched build r9 for the channel, and our patched build r10 for the permittivity. Stacks and cells of the glass are tested by their structures, with limits of our own, and those that fail are left out of the means. A stack fails if no chain of bonds leads through its insulator, if it holds a molecule of N₂, or if it partly crystallised. A cell of the glass fails for either of the last two reasons, and also counts as partly crystallised if neighbouring cations' bond-order vectors q₆ overlap by over 0.5 on average. One with a bond between two anions is also run in r²SCAN on 2×2×2 k-points, and fails unless it has a gap of at least 0.5 eV there. Any that fail several tests are counted under only one. The method's own check against measurements was made without these tests. PET-MAD gives forces in two ways, as the gradient of its energy and by a quicker direct prediction, which needn't agree with it. The glass alone was quenched with the gradient. The stacks, and the glasses in the method's own check against measurements, were quenched with the direct forces. On average, the middles of the stacks' films are 93% as dense as the glass. The optical permittivity is from r²SCAN in VASP.", "check_against_measurements": {"summary": "This method failed its check, against internal photoemission from one group on 12 channels and photoemission from seven groups on silicon. Between channels, a change in the insulator's conduction edge over the channel's valence edge was 0.68 eV off (root mean square), where 0.5 was allowed and predicting no change gives 0.70. A change of insulator was 0.69 eV off for electrons, against 0.64, and 0.87 for holes, against 0.92. Without silica, both were about twice as far off as predicting no change. Against internal photoemission, the conduction edges of insulators other than silica lay 0.5 eV too low on silicon, on average, and 0.5 eV too high on germanium. Barriers for holes were 0.7 eV too high on average, and Al₂O₃'s and HfO₂'s on silicon 0.9 to 2.3 eV too high. Nine of the alloy channels weren't compared, SiGe among them. The channel's gap, which the barrier for electrons subtracts, is unchecked, as are the density, the permittivity and the bonds.", "properties": {}}, "caveats": ["The potential feels no long-range field, and it sets where the ions near the interface end up, and so the interface's dipole. Melting eight pairs again in r²SCAN moved their mean barriers by up to 0.7 eV, and the standard errors leave that out.", "A stack has a gap if r²SCAN gives it over 0.3 eV at its one k-point. The others are averaged in, and the mean is unsound if they are the majority.", "By our own rule, a cell is partly crystallised if its cations' strongest Bragg peak is over half a perfect crystal's. Glassy ones have 0.15 to 0.4 of it, and some lie between.", "The hybrid's gaps of these glasses can miss those of real films by about 2 eV either way. Silica's is 9.9 eV against a measured 8.9 (Afanas'ev and Stesmans, 2000)."], "percent_of_stacks_with_a_gap": 100.0, "channel_gap_ev": 2.221, "values": {"electron_barrier_ev": 2.634, "hole_barrier_ev": 1.742, "insulator_gap_ev": 6.597, "density_g_cm3": 3.71, "optical_permittivity": 3.046}, "standard_errors_of_sampling": {"electron_barrier_ev": 0.132, "hole_barrier_ev": 0.135, "insulator_gap_ev": 0.047, "density_g_cm3": 0.049, "optical_permittivity": 0.028}, "standard_deviation_between_stacks_ev": 0.398, "with_the_glass_edges_from": {"r2scan": {"electron_barrier_ev": 1.904, "hole_barrier_ev": 0.234}, "hse06": {"electron_barrier_ev": 2.143, "hole_barrier_ev": 1.048}, "dielectric_dependent_pbe0_at_rest": {"electron_barrier_ev": 2.735, "hole_barrier_ev": 1.934}}, "tests_of_the_structures": {"stacks": {"calculated": 10, "passed": 10}, "cells_of_the_glass": {"calculated": 6, "passed": 6}}, "definitions": "The barrier for holes is the channel's valence edge less the insulator's, and that for electrons is the insulator's conduction edge less the channel's. By our own rule, the glass's valence edge passes over one filled level for every 20 anions, which in oxides usually puts it 0.2 to 0.7 eV under the highest, and with nitrogen can put it further. Its conduction edge passes over up to as many empty levels that are spread over fewer than ten atoms.", "run_times": ["r²SCAN and HSE06 on the channel's crystal in our DFT code (8 atoms): 9 s on 16 vCPUs (AMD EPYC).", "melt and quench of the insulator on the channel with PET-MAD, 10 runs (240 atoms): 453 to 1,575 s each on 16 vCPUs (AMD EPYC, Intel Xeon).", "r²SCAN relaxation of the stack in our DFT code, 10 runs (240 atoms): 89 to 199 s each on 16 vCPUs (Intel Xeon).", "melt, quench and vibrations of the glass with PET-MAD, on its energy's gradient, 6 runs (115 atoms): 2,266 to 3,329 s each on 4 vCPUs (AMD EPYC, Intel Xeon).", "r²SCAN relaxation of the glass in our DFT code, 6 runs (115 atoms): 130 to 375 s each on 16 vCPUs (Intel Xeon).", "levels of the glass in our DFT code, once with HSE06 and twice with dielectric-dependent PBE0, 6 runs (115 atoms): 246 to 623 s each on 16 vCPUs (Intel Xeon)."]}